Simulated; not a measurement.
{"formula": "BaSrZn2O2Se2", "space_group": "P3m1", "property": "point defect", "of": {"defect": "Se vacancy", "site": ["Se", "1a", 0, 0, 0.6974]}, "method": {"name": "r²SCAN supercell at one k-point, searched from several starting structures in PBEsol, corrected for its size, and set against HSE06's band edges", "program": "VASP 6.6.1, with our DFT code for the band edges and the permittivity, and pydefect 0.10.1 for the correction", "known_error": "Seven anion vacancies' levels were 0.6 eV from measured ones on average; formation energies were 0.5 eV off for Schottky and Frenkel pairs, nearly all in halides, and a like calculation of neutral oxygen vacancies was 0.8 eV off."}, "notes": ["The remaining notes are on the crystal's structure and ground state.", "The gap in r²SCAN is typically 20 to 30% too narrow, by our tests."], "caution": "Some of these results are doubtful; see the notes after them.", "values": {"host_band_gap_eV": 3.14, "stable_charges": [2, 0, -1], "transition_levels": [{"charges": "+2/0", "above_valence_band_eV": 1.79, "below_conduction_band_eV": 1.34}, {"charges": "0/-1", "above_valence_band_eV": 2.98, "below_conduction_band_eV": 0.16}], "formation_energy_with_fermi_level_at_valence_band_top_eV": {"+2": -1.74, "+1": 0.28, "0": 1.85, "-1": 4.83, "-2": 8.05}, "formation_energy_with_fermi_level_in_mid_gap_eV": 1.39, "growth_for_these_energies": {"favours_the_defect": "most", "chemical_potentials_from_elements_at_0_K_eV": {"Se": -1.99}, "in_equilibrium_with": ["the phases into which the crystal would decompose, in its place", "solid ZnO from the Materials Project", "solid SrSe from the Materials Project", "solid Sr₄Zn₅₁ from the Materials Project", "solid SrZnO₂ from the Materials Project"]}, "opposite_growth": {"chemical_potentials_from_elements_at_0_K_eV": {"Se": -0.31}, "in_equilibrium_with": ["the phases into which the crystal would decompose, in its place", "solid BaSe from the Materials Project", "solid ZnO from the Materials Project", "solid BaSeO₃ from the Materials Project", "solid Ba₂ZnSe₃ from the Materials Project"], "adds_to_formation_energy_eV": 1.68}, "unpaired_electrons": {"+2": 0, "0": 0, "-1": 1}, "capture_of_a_carrier": {"charge_before": 0, "captures": "hole", "zero_phonon_line_eV": 1.57, "relaxation_energy_eV": 1.18, "mean_phonon_energy_meV": 22, "huang_rhys_factor": 53.1, "classical_barrier_to_nonradiative_capture_eV": 0.03, "emission_peak_if_radiative_eV": null, "emission_width_at_300_K_eV": null}}, "structure": {"cell": {"a": 4.091, "c": 12.048}, "sites": [["Ba", "1a", 0, 0, 0], ["Sr", "1b", "1/3", "2/3", 0.4996], ["Zn", "1c", "2/3", "1/3", 0.2891], ["Zn", "1c", "2/3", "1/3", 0.7716], ["O", "1c", "2/3", "1/3", 0.4456], ["O", "1c", "2/3", "1/3", 0.9285], ["Se", "1a", 0, 0, 0.6974], ["Se", "1b", "1/3", "2/3", 0.2145]], "relaxed_in": "r²SCAN", "starting_structure": "a calculated one from the Open Quantum Materials Database"}, "ground_state": {"method": "r²SCAN", "program": "our DFT code", "energy_above_hull_meV_per_atom": 24, "magnetic_order": "none"}, "notes_on_the_results": {"notes": ["Charges from +2 to −2 were calculated, in a supercell of 56 atoms whose images lie 10.8 Å apart. There, at one mean-value k-point, away from Γ, VASP relaxed 14 defect structures with PBEsol, and then, with r²SCAN, the best at each charge that the defect held. A relaxation stops, often at its first step in the second functional, once it is predicted to gain under 4 meV more in the first or 8 meV in the second, and that gain is counted. One that runs out of steps may have up to 50 meV left. The size correction (after Kumagai and Oba) uses a static permittivity of 9.0 to 11.9 by axis. Of two sites it is on the one that is lowest at a charge of +2, by 0.20 eV in PBEsol. Its other charges were started only there, and on another site its levels may differ.", "Aligned by the mean electrostatic potential, HSE06's valence-band top lies 0.39 eV below r²SCAN's, and its conduction-band bottom 0.18 eV above r²SCAN's, whose gap is 2.57 eV with the supercell's settings. Unless it is said below, a deep level stays put while those edges move, so its depth changes by that edge's shift.", "The level (+2/0) takes more than one electron at once (negative U), and there the charge +1 lies 0.23 eV higher.", "At a charge of +2, its 3 nearest Zn (at first 2.53 Å away) move about 0.55 Å outwards. At a charge of 0, its 3 nearest Zn (at first 2.53 Å away) move by up to 0.5 Å outwards and 0.6 Å inwards. At a charge of −1, with one unpaired electron and 37% of the atoms' spin on one Zn, one Zn atom nearby moves 1.0 Å towards the site, and then has 1 O at 1.92 Å and 1 Se at 2.70 Å, while one other Zn atom moves 0.6 Å towards the site.", "At a charge of −2 it or the atoms near it can rearrange, but the best such structure that was found misses being stable by 0.09 eV where it comes nearest: one Zn atom nearby moves 1.2 Å towards the site, and then has 1 O at 1.97 Å, while 2 other Zn atoms move 0.6 to 0.8 Å.", "These energies put the crystal 24 meV per atom above its competing phases of other formulas, which is within the functional's error, so it is taken as level with them, which narrows the chemical potentials' range or fixes them.", "At a charge of 0 the defect can capture a hole from the valence-band top, which frees 1.57 eV. The atoms then move, by 12.0 amu^½ Å in mass-weighted distance, and give 1.18 eV to phonons, so the emission peaks at 0.38 eV. Of that relaxation, 0.22 eV is the correction for the cell's size, mostly for the ions' polarisation beyond it. The motion and its forces are only those within the cell. By the forces that set off that motion, the phonons' mean energy is 22 meV, and so the Huang–Rhys factor is 53. That makes the band 0.38 eV wide at half its height in the cold, and 0.60 eV at 300 K. The two states' parabolas cross 0.03 eV up, which is the classical barrier to capture without light. Any error in HSE06's gap passes into these energies. This capture is at the level (+1/0), 1.57 eV above the valence-band top and 1.57 eV below the conduction-band bottom. That isn't among the levels above, since the state at a charge of +1 misses being stable by 0.23 eV where it comes nearest. In that state, with one unpaired electron and 44% of the atoms' spin on two Zn and two O, its 3 nearest Zn (at first 2.53 Å away) move by 0.1 to 0.3 Å outwards. Stiff modes rule the phonons' mean energy, so the Huang–Rhys factor is a lower bound. By these energies so much of what the capture frees goes to phonons that it would hardly give light, so its peak and width are only for information. In our tests in GaN, this method's emission peaks were 0.15 to 0.9 eV too low.", "O₂ is taken as no richer than at 1000 K and 1 bar, and all else is at 0 K. With the Fermi level less than 0.87 eV above the valence-band top its energy is below zero, so it would form until it had pushed the Fermi level back.", "The level (0/−1) lies inside r²SCAN's own conduction band, and would leave the gap if it moved with that edge to HSE06's. Only the nearest neighbours are listed, so longer bonds may be left out. HSE06 often makes so wide a gap too narrow, by a few tenths of an eV or, in the widest, by over 2 eV, so levels may lie further from one edge or both than is given, and one just inside the true gap may be missed. The edges' error also passes into the formation energies of charged states, and of those with a shallow or localised carrier."]}, "run_times": {"this_property": ["Our DFT code, r²SCAN single point (8 atoms, 72 k-points): 9 s on 4 vCPUs (AMD EPYC).", "Our DFT code, HSE06 single point (8 atoms, 72 k-points): 26 s on 16 vCPUs (AMD EPYC).", "Our DFT code, r²SCAN single point with band energies (8 atoms, 144 k-points, bands at 4 k-points): 9 s on 4 vCPUs (AMD EPYC).", "Our DFT code, r²SCAN DFPT Γ-point phonons, permittivity and Born charges with their ground state (8 atoms, 144 k-points, further k-points of its own for the field's response): 45 s on 16 vCPUs (AMD EPYC).", "pydefect, finite-size charge corrections, 17 runs: 2 to 3 s each on 4 vCPUs, summing to 36 s.", "Its runs, timed or not, include those on the perfect crystal, and any on an element, but not those behind its hull of competing phases."]}}